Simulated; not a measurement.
{"formula": "KNpGeBr6", "space_group": "P-31c", "property": "relaxed structure and formation energy", "method": {"name": "r²SCAN+rVV10", "program": "dft", "known_error": "On compounds of Pa to Cm in our tests, with or without rVV10, it missed over 50 measured formation enthalpies by 0.07 to 0.08 eV per atom and 147 volumes by 2.2% on average."}, "notes": ["A learned potential took the relaxation's first steps, and DFT finished it. No distortion of lower symmetry was looked for, except any that an order of spins or orbitals brings, so the crystal may be unstable against one.", "The values with spin–orbit coupling rest on a further run, with no atom moved and the spins started along c. All the others leave it out. With Pa to Cm we haven't tested the coupling's effect on the formation energy against measurement, and it can differ much between functionals and between programs.", "The hull is built from a list of measured and predicted phases of these elements, in the same method. Most of those were relaxed by a learned potential and then loosely by DFT, which in a few left the potential's cell as it was.", "In our tests the cohesive energies of Th to Cm missed by up to 1 eV per atom.", "Our list of phases has no other structure of this formula, so none was compared.", "A partly filled 5f shell has several states in r²SCAN, and a calculation can end in one that is up to 0.1 eV per atom above the lowest, with another gap and another ranking of the magnetic orders.", "The moments on neptunium are the spins alone, without the orbital moment, which opposes the spin and is usually as large or larger. The real moments on neptunium, and their order, may be quite different, or they may vanish.", "Neptunium has no stable isotope, so this crystal is radioactive.", "r²SCAN+rVV10 can choose the wrong magnetic order, or give one to a crystal that really has none."], "caution": "Some of these results are doubtful; see the notes after them.", "structure": {"cell": {"a": 7.325, "c": 13.72}, "sites": [["K", "2b", 0, 0, 0], ["Np", "2c", "1/3", "2/3", 0.25], ["Ge", "2d", "2/3", "1/3", 0.25], ["Br", "12i", 0.0093, 0.3731, 0.6298]], "relaxed_in": "r²SCAN+rVV10", "before_relaxation": {"source": "a calculated one from the Alexandria database", "space_group": "P-31c", "cell": {"a": 7.459, "c": 14.386}, "sites": [["K", "2b", 0, 0, 0], ["Np", "2c", "1/3", "2/3", 0.25], ["Ge", "2d", "2/3", "1/3", 0.25], ["Br", "12i", 0.0063, 0.3708, 0.6377]]}}, "values": {"formation_energy_eV_per_atom": -1.459, "energy_above_hull_meV_per_atom": 55, "cohesive_energy_eV_per_atom": 3.55, "band_gap_eV": 1.91, "gap_is_direct": true, "least_direct_gap_eV": 1.91, "density_g_per_cm3": 4.31, "volume_Å3_per_atom": 35.42, "magnetic_order": "ferromagnetic", "kind_of_order_is_decided_in_this_method": false, "net_moment_μB_per_formula_unit": 4.0, "formation_energy_with_spin_orbit_eV_per_atom": -1.43, "band_gap_with_spin_orbit_eV": 1.87, "dimensions_of_bonding": 3, "is_polar": false, "nearest_neighbours_Å": {"Ge–Br": 2.81, "Np–Br": 2.89, "K–Br": 3.23}, "neighbours": {"K": "6 Br at 3.23 Å [KBr₆ octahedron]", "Np": "6 Br at 2.89 Å [NpBr₆ octahedron, angles 83 to 97°]", "Ge": "6 Br at 2.81 Å [GeBr₆ octahedron, angles 86 to 97°]", "Br": "1 Ge at 2.81 Å, 1 Np at 2.89 Å and 1 K at 3.23 Å"}, "lowest_mixture_of_other_formulas": [{"formula": "K2NpBr5", "space_group": "Pnma", "share_of_atoms": 0.444, "formation_energy_eV_per_atom": -2.006, "structure_is_by_analogy": true}, {"formula": "GeBr2", "space_group": "P2_1/c", "share_of_atoms": 0.333, "formation_energy_eV_per_atom": -0.563, "structure_is_from": "the Materials Project"}, {"formula": "NpBr3", "space_group": "P6_3/m", "share_of_atoms": 0.222, "formation_energy_eV_per_atom": -1.952, "structure_is_from": "the Materials Project"}], "energy_above_that_mixture_meV_per_atom": 55}, "notes_on_the_results": {"notes": ["Through its 6 Br, Np shares edges with 3 Ge. Through its 6 Br, Ge shares edges with 3 Np. That count leaves out K.", "The formation energy is relative to bcc K, α-Np, diamond Ge and solid Br₂.", "The magnetic order is undecided, since the lowest states are too close to rank with confidence. The spins lie 7.3 Å or more apart and hardly couple, so they would be paramagnetic at all but the lowest temperatures.", "The band gap is direct, at Γ. Both edges of the gap belong to the majority spin. r²SCAN puts the filled 5f levels of neptunium too high and the empty ones too low, so the real gap may be much wider than r²SCAN's, as it was by 1.5 to 2 eV in our tests of three dioxides."]}, "run_times": {"relaxation_and_ground_state": ["The learned potential PET-OMat, first guess at the structure, which DFT may not use (18 atoms): 8 s on 4 vCPUs (Intel Xeon).", "r²SCAN+rVV10 single point (18 atoms, 18 k-points, spin-polarised): 2.1 min on 4 vCPUs (Intel Xeon).", "r²SCAN+rVV10 single point, 6 runs (spin-polarised, light settings): from 41 s (18 atoms, 32 k-points) to 2.7 min (36 atoms, 16 k-points) on 16 vCPUs (Intel Xeon), summing to 9.1 min.", "r²SCAN+rVV10 relaxation, 3 runs (18 atoms, spin-polarised): from 51 s (75 k-points, 2 steps) to 4.1 min (18 k-points, 10 steps) on 16 vCPUs, summing to 6.4 min.", "r²SCAN+rVV10 single point with band energies, 3 runs (18 atoms, spin-polarised): from 26 s (12 k-points, bands at 10 k-points) to 1.7 min (75 k-points, bands at 29 k-points) on 16 vCPUs, summing to 3.8 min.", "r²SCAN+rVV10+SOC single point with band energies (18 atoms, 12 k-points, bands at 10 k-points): 6.7 min on 16 vCPUs (Intel Xeon).", "Together these used 7.1 vCPU-hours."]}}